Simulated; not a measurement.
{"formula": "K4TiO4", "space_group": "P-1", "property": "relaxed structure and formation energy", "method": {"name": "r²SCAN", "program": "dft", "known_error": "On oxides and halides in our tests, it missed measured formation enthalpies by 0.07 eV per atom and volumes by 1% on average. Its competing phases and elements may have used any of our builds. Put on one zero, their energies agreed within 0.13 meV per atom in nine of ten, but about one magnetic run in fifty ended in another state."}, "notes": ["A learned potential took the relaxation's first steps, and DFT finished it. No distortion of lower symmetry was looked for, except any that an order of spins or orbitals brings, so the crystal may be unstable against one.", "The hull is built from a list of measured and predicted phases of these elements, in the same method. Most of those were relaxed by a learned potential and then loosely by DFT, which in a few left the potential's cell as it was.", "In our tests the cohesive energies of 22 transition metals missed by 0.4 eV per atom on average, and a compound carries its elements' errors in proportion.", "A label such as K1 counts that element's sites, in the structure's order.", "The formation energy is relative to bcc K, ω-Ti (lower in r²SCAN than its usual form) and O₂ molecules.", "The relaxed crystal is itself among the listed phases, one from the Materials Project.", "In a wide-gap oxide of Ti, V, Nb, Ta, Mo or W, the gap in r²SCAN is typically 0 to 15% below the measured edge of absorption, by our tests."], "structure": {"cell": {"a": 6.372, "b": 6.436, "c": 9.471, "alpha": 72.39, "beta": 79.99, "gamma": 66.83}, "sites": [["K", "2i", 0.2198, 0.4632, 0.1217], ["K", "2i", 0.2479, 0.2679, 0.5329], ["K", "2i", 0.2488, 0.9202, 0.3403], ["K", "2i", 0.2782, 0.009, 0.9399], ["Ti", "2i", 0.271, 0.6561, 0.7473], ["O", "2i", 0.0462, 0.7887, 0.8769], ["O", "2i", 0.1224, 0.6688, 0.5945], ["O", "2i", 0.4453, 0.3564, 0.8433], ["O", "2i", 0.4522, 0.833, 0.69]], "relaxed_in": "r²SCAN", "before_relaxation": {"source": "a calculated one from the Materials Project", "space_group": "P-1", "cell": {"a": 6.369, "b": 6.415, "c": 9.566, "alpha": 72.08, "beta": 79.7, "gamma": 66.7}, "sites": [["K", "2i", 0.2198, 0.4647, 0.1195], ["K", "2i", 0.2445, 0.2667, 0.5292], ["K", "2i", 0.2532, 0.915, 0.3382], ["K", "2i", 0.2774, 0.0124, 0.9385], ["Ti", "2i", 0.2734, 0.6574, 0.7479], ["O", "2i", 0.0439, 0.7923, 0.875], ["O", "2i", 0.1302, 0.6651, 0.5952], ["O", "2i", 0.449, 0.3577, 0.8471], ["O", "2i", 0.4547, 0.8366, 0.6916]]}}, "values": {"formation_energy_eV_per_atom": -2.273, "energy_above_hull_meV_per_atom": 0, "cohesive_energy_eV_per_atom": 4.43, "band_gap_eV": 3.77, "gap_is_direct": false, "least_direct_gap_eV": 3.83, "density_g_per_cm3": 2.62, "volume_Å3_per_atom": 18.87, "magnetic_order": "none", "dimensions_of_bonding": 3, "is_polar": false, "nearest_neighbours_Å": {"Ti–O": 1.83, "K–O": 2.6}, "neighbours": {"K1": "6 O (5 at 2.67 to 2.91 and 1 at 3.28 Å) [1 more O at 3.91 Å]", "K2": "4 O at 2.60 to 2.67 Å [KO₄, with angles of 88 to 132°]", "K3": "5 O at 2.66 to 2.92 Å [distorted KO₅ trigonal bipyramid; 1 more O at 3.57 Å]", "K4": "5 O at 2.64 to 2.81 Å [distorted KO₅ square pyramid]", "Ti": "4 O (3 at 1.83 and 1 at 1.84 Å) [TiO₄ tetrahedron, angles 106 to 113°]", "O1, O3 and O4": "1 Ti at 1.83 to 1.84 Å and 5 K at 2.64 to 2.91 Å", "O2": "1 Ti at 1.83 Å and 5 K (4 at 2.60 to 2.92 and 1 at 3.28 Å)"}, "shortest_distances_of_other_pairs_Å": {"K–K": 3.18, "K–Ti": 3.33}, "lowest_mixture_of_other_formulas": [{"formula": "K6Ti2O7", "space_group": "P2_1/c", "share_of_atoms": 0.833, "formation_energy_eV_per_atom": -2.423, "structure_is_from": "the Materials Project"}, {"formula": "K2O", "space_group": "Fm-3m", "share_of_atoms": 0.167, "formation_energy_eV_per_atom": -1.167, "structure_is_from": "the Materials Project"}], "energy_above_that_mixture_meV_per_atom": -59}, "notes_on_the_results": {"notes": ["Learned potentials relaxed some other structures of this formula and put them higher, and DFT didn't calculate them, so one may still be lower. The nearest are in space groups P2_1/c and Cmcm, and are estimated to lie about 10 and 85 meV per atom higher.", "No moments survive from a start with parallel spins.", "The band gap is indirect, from the zone-boundary point k = (0.5, 0.5, 0) to Γ. The least direct gap lies at Γ. Here k is in the reciprocal axes of the conventional cell."]}, "run_times": {"relaxation_and_ground_state": ["The learned potential PET-MAD, first guess at the structure, which DFT may not use (18 atoms): 11 s on 4 vCPUs (AMD EPYC).", "r²SCAN single point, 2 runs (18 atoms): 10 s (126 k-points) and 12 s (32 k-points, spin-polarised) on 16 vCPUs.", "r²SCAN relaxation (18 atoms, 32 k-points, 5 steps): 8 s on 16 vCPUs (Intel Xeon).", "r²SCAN single point with band energies, 2 runs (18 atoms, 32 k-points): 21 s (bands at 131 k-points) and 21 s (bands at 29 k-points) on 16 vCPUs (Intel Xeon).", "Together these used 20 vCPU-minutes."]}}